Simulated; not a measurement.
{"formula": "Ca2Cu2Al3", "space_group": "C2/m", "property": "surface energy and work function", "of": {"face": "(2 0 -1)", "terminations": ["Al, with Cu at 0.44 Å beneath it as cut", "2 Ca, with Al at 1.88 Å beneath it as cut"]}, "method": {"name": "r²SCAN on a slab", "program": "dft", "known_error": "In our r²SCAN tests, work functions were 0.2 eV too low on average and up to 0.7 (37 faces of 16 crystals), and five elements' mean surface energies within 21% of measurement; compounds' are untested."}, "notes": ["The surface stress is rough: in our test on one face of a metal, it went from 0.8 to 1.9 N/m with the mesh and the thickness.", "The cut breaks 30.2 Ca–Al (3.24 to 3.43 Å) and 15.1 Ca–Cu (2.94 to 3.19 Å) bonds per nm², for the two new faces together.", "The slab's two sides differ, so its energy and stress are their means, and any pair of numbers is in the order of the terminations.", "The slab is bare and stoichiometric. A learned potential (PET-OMat) chose its cut and starting positions, from which r²SCAN relaxed it, with its middle held. A reconstruction may have been missed, and no other thickness was tried."], "values": {"mean_surface_energy_J_per_m2": 1.05, "work_function_eV": [4.34, 3.21], "mean_tensile_surface_stress_averaged_over_directions_N_per_m": 0.2, "outer_atoms_move_out_from_slab_middle_A": [{"Al": -0.11}, {"Ca": -0.07}]}, "structure": {"cell": {"a": 10.71, "b": 4.137, "c": 7.231, "beta": 121.03}, "sites": [["Ca", "4i", 0.3623, 0, 0.2297], ["Cu", "4i", 0.3735, 0, 0.7982], ["Al", "2a", 0, 0, 0], ["Al", "4i", 0.1491, 0, 0.4351]], "relaxed_in": "r²SCAN", "starting_structure": "a calculated one from the Alexandria database", "slab": {"atoms": 21, "thickness_A": 15.5, "surface_cell": {"a": 4.14, "b": 6.73, "gamma": 72.1}}}, "ground_state": {"method": "r²SCAN", "program": "dft", "energy_above_hull_meV_per_atom": 16, "magnetic_order": "none"}, "notes_on_the_results": {"notes": ["Another cut of this face gives 0.98 J/m².", "Another cut of this face gives 0.97 J/m²."]}, "run_times": {"this_property": ["The learned potential PET-OMat, first guess at the structure, which DFT may not use (7 atoms): 9 s on 4 vCPUs (Intel Xeon).", "The learned potential PET-OMat, screening and relaxations of candidate slabs, 3 runs (at most 112 atoms): from 48 s (1 face) to 3.2 min (14 faces) on 16 vCPUs (AMD EPYC), summing to 4.8 min.", "r²SCAN relaxation in a fixed cell, 6 runs (cell with vacuum): from 20 s (21 atoms, 81 k-points, 4 steps) to 2.7 min (42 atoms, 27 k-points, 5 steps) on 16 vCPUs, summing to 6.5 min.", "r²SCAN single point, 11 runs: from 23 s (7 atoms, 2,156 k-points) to 86 s (21 atoms, 196 k-points, cell with vacuum) on 16 vCPUs, summing to 9.2 min.", "Together these used 5.4 vCPU-hours.", "These runs were for 6 cuts of its faces together."]}}